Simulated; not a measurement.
{"formula": "Cr2TiO8", "space_group": "C2/c", "property": "spin–orbit splittings at the band edges", "method": {"name": "r²SCAN with spin–orbit coupling", "program": "dft", "known_error": "In our tests on 11 semiconductors with no atom heavier than tellurium, r²SCAN's split-off energies were typically 5% under the measured ones (in Carrier and Wei, arXiv:cond-mat/0403409), while its gaps are usually too narrow, and its spin splittings have had only one test against measurement (Sakano et al., arXiv:1205.3005)."}, "notes": ["The bands, and so the gap, were made self-consistent with spin–orbit coupling, with no atom moved.", "The crystal has an inversion, which with time reversal keeps every level twofold, so no band's spins are split.", "Coordinates of k are in the reciprocal axes of the conventional cell.", "The remaining notes are on the crystal's structure and ground state.", "In a chromate or an alkali metal's vanadate, the gap in r²SCAN+rVV10 can be too wide, as four were by 15 to 23% in our tests."], "structure": {"cell": {"a": 13.243, "b": 6.523, "c": 9.57, "beta": 133.04}, "sites": [["Cr", "8f", 0.0881, 0.2486, 0.0346], ["Ti", "4e", 0, 1.02, 0.25], ["O", "8f", 0.0647, 0.2306, 0.6801], ["O", "8f", 0.0809, 0.2025, 0.2037], ["O", "8f", 0.1614, 0.056, 1.0136], ["O", "8f", 0.1547, 0.4627, 0.067]], "relaxed_in": "r²SCAN+rVV10", "starting_structure": "a calculated one from the Alexandria database"}, "values": {"r²SCAN_gap_without_the_coupling_eV": 2.59, "r²SCAN_gap_with_the_coupling_eV": 2.59, "valence_top_at": "near k = (0.42, 0.42, −0.29)", "conduction_bottom_at": "near k = (1, 0.22, 0)", "valence_spin_splitting_meV": 0, "valence_spin_splitting_coefficient_α_eV_Å": 0, "conduction_spin_splitting_meV": 0, "conduction_spin_splitting_coefficient_α_eV_Å": 0}, "ground_state": {"method": "r²SCAN+rVV10", "program": "dft", "energy_above_hull_meV_per_atom": 92, "magnetic_order": "none"}, "notes_on_the_results": {"notes": ["Without the coupling, neither edge is a threefold level that lies clear of the other bands, so no split-off energy is given."]}, "run_times": {"this_property": ["r²SCAN single point (22 atoms, 36 k-points): 14 s on 4 vCPUs (AMD EPYC).", "r²SCAN single point (22 atoms, 144 k-points): 11 s on 16 vCPUs (AMD EPYC).", "r²SCAN single point with band energies, 3 runs (22 atoms, 36 k-points): from 7 s (bands at 25 k-points) to 11 s (bands at 30 k-points) on 16 vCPUs (AMD EPYC), summing to 29 s.", "r²SCAN+SOC single point with band energies (22 atoms, 36 k-points, with a search for the band edges over many further k-points): 24 s on 16 vCPUs (AMD EPYC).", "Together these used 18 vCPU-minutes."]}}